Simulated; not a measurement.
{"fragment": "CH3C", "formula": "C2H3", "face": "IrAl(110)", "about": "Part of a network of reactions for the thermal atomic layer deposition of IrAl on itself. The slab was cut from the crystal at rev-vdW-DF2's lattice (a = 3.006 Å), and is 6.5 Å thick, with its lowest 50% of atoms held and Al and Ir outermost. In rev-vdW-DF2 it had the lowest surface energy, by only 1 to 3%, of 8 endings of 5 low-index faces that aren't polar, each in its smallest cell, at chemical potentials midway between those of the film's equilibria with its two neighbouring solids. In rev-vdW-DF2's tests of this slab with Cl, CO and an adatom, a finer k-mesh than the energies' moved an energy of adsorption by up to 0.04 eV (2.2%), a wider cell (where the site was the same) by 0.02 eV (1.0%), and more held layers by 0.08 eV (4.1%), where the percentages are of those energies' mean size.", "method": "Plane-wave PAW DFT. rev-vdW-DF2 made the structures and vibrations, from starts that learned potentials proposed, and r²SCAN+rVV10, optB88-vdW and RPBE are single points on those structures. optB88-vdW is close kin to rev-vdW-DF2, so their agreement shows little, and RPBE has no dispersion, so it binds large fragments too weakly. A star marks what is adsorbed. Each fragment is alone in its cell on a clean face, where a film that grows is crowded and rough. Energies are electronic, with no zero-point energy unless they say so. The slab is Al32Ir32, with its lowest 32 atoms held, in a cell of 1.02 nm² by 22.5 Å, with a dipole correction. Its k-mesh is 2×2 shifted for structures and 3×3 for energies, which are extrapolated from a Gaussian smearing of 0.2 eV. Each energy had a search for lower electronic states. rev-vdW-DF2's also tested for a magnet, and the other methods have spin only where it found one. Free molecules and solids were relaxed in rev-vdW-DF2 too, in cells and meshes of their own, and each method has one cutoff for them and the slab. Atoms count as bonded within 1.22 times the sum of their covalent radii plus 0.1 Å, and hollows of different stacking aren't told apart. Wavenumbers are with the slab held still, so by the reduced mass the stretch of a bond to one of its atoms is too low, by up to about half where that atom is much the lighter.", "search": "The learned potential PET-MAD relaxed 40 starts, which were made by docking it at random sites. It then tried 16 changes to the lowest. Another learned potential relaxed 96 more starts. DFT relaxed 3 of the proposed structures.", "known_errors": ["Against 9 binding energies of H, O and small molecules on Ru, Rh and Ir, derived from measurements, the mean absolute error was 0.33 eV (29% of the mean size) in rev-vdW-DF2, 0.49 (43%) in r²SCAN+rVV10, 0.33 (29%) in optB88-vdW and 0.29 (25%) in RPBE. In rev-vdW-DF2, all of them were too strong. RPBE's error is mostly that of NH₃ and two alkanes, which it binds too weakly or not at all. In rev-vdW-DF2, 7 differences between them of over 0.2 eV (0.61 on average) were 25% off, and 100% had the right sign. So rev-vdW-DF2 missed our pass mark (0.2 eV and 25%, with differences under 50% off and 85% right in sign). Trends between faces are barely tested. No measured case had a halogen, a precursor or a large ligand, or was on Mo or a compound.", "A random 75 early fragments were searched again, about three times as hard and from another seed. In rev-vdW-DF2 that found a state over 0.1 eV lower (3% of a mean formation energy) in 6 of them, by at most 0.8 eV. The larger ones among them had had about 50 to 65 starts on PET-MAD, where later ones have 112."], "formation_energy_eV": {"reaction": "2 CH4(g) → CH3C* + 2.5 H2(g)", "rev-vdW-DF2": 1.66, "r²SCAN+rVV10": 1.77, "optB88-vdW": 1.74, "RPBE": 2.22, "range": "0.56 eV, 30% of their mean size (0.11 eV without RPBE)", "signs": "agree"}, "in_rev-vdW-DF2": {"bonded": "C to 2 Ir", "bonds_to_the_slab_Å": {"C1–Ir(s)": [1.97, 1.98]}, "own_bonds_Å": {"C1–C2": 1.48, "C2–H3": 1.11, "C2–H4": 1.1, "C2–H5": 1.1}, "bader_charge_e": -0.32, "bader_charges_e": {"C1": -0.47, "C2": 0.03, "H3": 0.04, "H4": 0.04, "H5": 0.04}, "work_function_eV": {"clean": 5.22, "with_it": 4.68}, "d_band_centre_of_the_bonded_atoms_when_clean_eV": -1.69, "largest_move_of_a_slab_atom_Å": 0.18, "wavenumbers_cm-1": "62 65 174 269 426 461 909 984 1145 1321 1380 1404 2906 2967 3003", "poses_and_their_eV_above_it_on_the_structures_mesh": [["C to 2 Ir", 0.0], ["C to 2 Al and 2 Ir", 0.5]], "structure_Å": "C1 0.00 0.00 1.29; C2 0.02 -0.02 2.77; H3 0.87 -0.65 3.10; H4 -0.90 -0.46 3.19; H5 0.18 0.99 3.19; Ir(s) 0.82 1.14 -0.10; Ir(s) -0.80 -1.15 -0.10"}, "run_times": ["a search for a fragment's poses with the learned potential PET-MAD (69 atoms): 75 s on 16 vCPUs (AMD EPYC).", "relaxations with a learned potential, and not DFT (69 atoms): 9 s on one shared H100.", "rev-vdW-DF2 relaxation of a slab, 4 runs (64 to 69 atoms): 18 to 209 s each on 16 vCPUs (AMD EPYC, Intel Xeon).", "rev-vdW-DF2 single point on a slab, with a search for lower electronic states, 3 runs (64 to 69 atoms): 18 to 173 s each on 16 vCPUs (AMD EPYC).", "r²SCAN+rVV10 single point on a slab, with a search for lower electronic states, 2 runs (64 to 69 atoms): 67 s each on 16 vCPUs (AMD EPYC).", "optB88-vdW single point on a slab, with a search for lower electronic states, 2 runs (64 to 69 atoms): 24 to 29 s each on 16 vCPUs (AMD EPYC).", "RPBE single point on a slab, with a search for lower electronic states, 2 runs (64 to 69 atoms): 18 to 21 s each on 16 vCPUs (AMD EPYC).", "rev-vdW-DF2 force constants of an adsorbate by finite differences in the DFT code (69 atoms): 243 s on 16 vCPUs (AMD EPYC)."]}